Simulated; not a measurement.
{"formula": "BaIn2As2", "space_group": "P2_1/m", "property": "relaxed structure and formation energy", "method": {"name": "r²SCAN+rVV10", "program": "dft"}, "notes": ["A learned potential took the relaxation's first steps, and DFT finished it. No distortion of lower symmetry was looked for, except any that an order of spins or orbitals brings, so the crystal may be unstable against one.", "The hull is built from a list of measured and predicted phases of these elements, in the same method. Most of those were relaxed by a learned potential and then loosely by DFT, which in a few left the potential's cell as it was.", "A label such as Ba1 counts that element's sites, in the structure's order.", "The formation energy is relative to bcc Ba, fcc In and grey As."], "caution": "Some of these results are doubtful; see the notes after them.", "values": {"formation_energy_eV_per_atom": -0.805, "energy_above_hull_meV_per_atom": 0, "cohesive_energy_eV_per_atom": 3.53, "band_gap_eV": 0.4, "gap_is_direct": true, "least_direct_gap_eV": 0.4, "density_g_per_cm3": 5.88, "volume_Å3_per_atom": 29.19, "magnetic_order": "none", "dimensions_of_bonding": 3, "is_polar": false, "nearest_neighbours_Å": {"In–As": 2.67, "Ba–As": 3.21}, "neighbours": {"Ba1 and Ba2": "6 As at 3.21 to 3.51 Å", "In1, In2, In3 and In4": "3 As at 2.67 to 2.77 Å and 1 In at 2.77 to 2.83 Å [InAs₃, with angles of 98 to 114°]", "As1, As2 and As3": "3 In at 2.70 to 2.77 Å and 3 Ba at 3.21 to 3.51 Å", "As4": "3 In (1 at 2.67 and 2 at 2.71 Å) and 3 Ba (1 at 3.28 and 2 at 3.31 Å)"}, "shortest_distances_of_other_pairs_Å": {"Ba–In": 3.97}, "lowest_mixture_of_other_formulas": [{"formula": "Ba2In5As5", "space_group": "Pnma", "share_of_atoms": 0.8, "formation_energy_eV_per_atom": -0.736, "structure_is_from": "the Materials Project"}, {"formula": "BaInAs", "space_group": "Pnma", "share_of_atoms": 0.2, "formation_energy_eV_per_atom": -1.016, "structure_is_from": "OQMD"}], "energy_above_that_mixture_meV_per_atom": -13}, "structure": {"cell": {"a": 10.168, "b": 4.316, "c": 13.358, "beta": 95.18}, "sites": [["Ba", "2e", 0.0525, 0.25, 0.3419], ["Ba", "2e", 0.6525, 0.25, 0.9075], ["In", "2e", 0.0484, 0.25, 0.9027], ["In", "2e", 0.2628, 0.25, 0.7818], ["In", "2e", 0.4596, 0.25, 0.3364], ["In", "2e", 0.6868, 0.25, 0.467], ["As", "2e", 0.1156, 0.25, 0.104], ["As", "2e", 0.1707, 0.25, 0.5857], ["As", "2e", 0.5854, 0.25, 0.1609], ["As", "2e", 0.7018, 0.25, 0.6679]], "relaxed_in": "r²SCAN+rVV10", "before_relaxation": {"source": "a guess, made by putting other elements into another crystal's structure, and relaxing or resizing it with learned potentials", "space_group": "P2_1/m", "cell": {"a": 10.269, "b": 4.334, "c": 13.401, "beta": 94.32}, "sites": [["Ba", "2e", 0.0583, 0.25, 0.3456], ["Ba", "2e", 0.6568, 0.25, 0.9074], ["In", "2e", 0.0516, 0.25, 0.9052], ["In", "2e", 0.2678, 0.25, 0.7864], ["In", "2e", 0.4604, 0.25, 0.3384], ["In", "2e", 0.6889, 0.25, 0.4632], ["As", "2e", 0.1107, 0.25, 0.1063], ["As", "2e", 0.17, 0.25, 0.5922], ["As", "2e", 0.5813, 0.25, 0.1602], ["As", "2e", 0.7, 0.25, 0.6644]]}}, "notes_on_the_results": {"notes": ["With a gap as narrow as this crystal's, r²SCAN+rVV10 can put the wrong valley lowest, as it does in Ge.", "Through its 6 As, each Ba shares edges with 6 Ba and 4 In, and corners with 10 In. Through its 3 As, In1 shares edges with 1 Ba and 2 In, and corners with 7 Ba and 2 In (In–As–In 105°). Through its 3 As, In2 shares an edge with 1 Ba, and corners with 7 Ba and 6 In (In–As–In 93 to 105°). Through their 3 As, In3 and In4 each share edges with 3 Ba, and corners with 3 Ba and 6 In (In–As–In 90 to 106°).", "Another structure of this formula, one built by analogy with a form of SrIn₂As₂, in space group P6_3/mmc, lies 7 meV per atom above the crystal.", "The relaxed crystal is itself among the listed phases, one built by analogy with a form of BaIn₂P₂.", "No moments survive from a start with parallel spins.", "The band gap is direct, at the zone-boundary point k = (0.5, 0, −0.5). Here k is in the reciprocal axes of the conventional cell.", "In r²SCAN+rVV10, a gap as narrow as this crystal's is often half the real one, or less."], "on_the_method": {"known_error": "On compounds with a large volume per atom in our tests, it missed measured formation enthalpies by 0.06 eV per atom and volumes by 1.7% on average. Its competing phases and elements may have used any of our builds. Put on one zero, their energies agreed within 0.13 meV per atom in nine of ten, but about one magnetic run in fifty ended in another state."}}, "run_times": {"relaxation_and_ground_state": ["The learned potential PET-MAD, first guess at the structure, which DFT may not use (20 atoms): 11 s on 4 vCPUs (Intel Xeon).", "r²SCAN+rVV10 single point, 2 runs (20 atoms): 12 s (20 k-points, spin-polarised) and 13 s (72 k-points) on 16 vCPUs (AMD EPYC).", "r²SCAN+rVV10 relaxation (20 atoms, 36 k-points, 8 steps): 37 s on 16 vCPUs (AMD EPYC).", "r²SCAN+rVV10 single point with band energies, 3 runs (20 atoms, 48 k-points): from 11 s (bands at 10 k-points) to 28 s (bands at 82 k-points) on 16 vCPUs, summing to 66 s.", "Together these used 35 vCPU-minutes."]}}